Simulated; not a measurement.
{"formula": "La3Zn8In3", "space_group": "Immm", "property": "plasma frequency and Fermi velocity", "method": {"name": "r²SCAN", "program": "The DFT code and BoltzTraP2 26.3.1", "known_error": "In our tests on 28 metals, its plasma frequencies missed the measured ones by 13% in the median and were mostly too high, most of all in the magnets Fe and FeSn, at 1.7 and 2.6 times the measured."}, "notes": ["BoltzTraP2 interpolated the bands from 818 irreducible k-points. The sums over the Fermi surface are at 300 K, without spin–orbit coupling. The plasma frequency is Drude's, unscreened. All electrons are taken to have one mean free path λ, which isn't calculated. Correlations that make electrons heavier are left out."], "structure": {"cell": {"a": 4.475, "b": 9.821, "c": 13.577}, "sites": [["La", "2a", 0, 0, 0], ["La", "4i", 0, 0, 0.3053], ["Zn", "8l", 0, 0.2629, 0.1569], ["Zn", "8l", 0, 0.3719, 0.3353], ["In", "2d", 0.5, 0, 0.5], ["In", "4h", 0, 0.222, 0.5]], "relaxed_in": "r²SCAN", "starting_structure": "a calculated one from the Alexandria database"}, "values": {"plasma_frequency_eV": 3.46, "rms_fermi_velocity_1e5_m_per_s": 4.83, "resistivity_times_mean_free_path_1e-16_ohm_m2": 21.1, "lowest_plasma_frequency_eV": 2.45, "highest_plasma_frequency_eV": 3.89, "resistivity_times_mean_free_path_along_best_axis_1e-16_ohm_m2": 15.4, "resistivity_times_mean_free_path_along_worst_axis_1e-16_ohm_m2": 40.4}, "ground_state": {"method": "r²SCAN", "program": "dft", "energy_above_hull_meV_per_atom": 41, "magnetic_order": "none"}, "notes_on_the_results": {"notes": ["The plasma frequency is 3.89 eV along a, 3.83 along b and 2.45 along c, with a root mean square of 3.46. On their own k-mesh, these sums have 0.42 states per eV and atom at the Fermi level.", "The resistivity times λ is 15.4 × 10⁻¹⁶ Ω m² along a, 19.0 along b and 40.4 along c, with a harmonic mean of 21.1."]}, "run_times": {"this_property": ["r²SCAN single point with band energies, 7 runs (14 atoms, 144 k-points): from 12 s (bands at 54 k-points) to 56 s (bands at 818 k-points) on 16 vCPUs (AMD EPYC), summing to 4.1 min.", "BoltzTraP2, band interpolation and Boltzmann transport, 4 runs (14 atoms, 9 bands): from 3 s (54 irreducible k-points) to 10 s (818 irreducible k-points) on 4 vCPUs (AMD EPYC), summing to 23 s.", "Together these used 67 vCPU-minutes."]}}